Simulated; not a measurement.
{"formula": "Ti4MnCo", "space_group": "P4/mmm", "property": "Bader charges", "method": {"name": "r²SCAN, with Bader's analysis of an all-electron density by linearised augmented plane waves (LAPW), on the structure that was relaxed by PAW", "program": "The DFT code, after a first analysis in the DFT code", "known_error": "LAPW is used since a first analysis by PAW showed a very flat density between the atoms. There a small change of the density can create, remove or multiply the electrons outside the atoms, and the DFT code warns that even a small error or strain can change an atom's charge by over 1 e. We give no figure for LAPW's own error, and these values are for one functional, one volume and one k-mesh, and for its default basis. A larger basis can still change or remove a faint maximum."}, "notes": ["Sites are numbered by element in the order of the structure's list, and are given only where an element's atoms differ by 0.05 e or more.", "A Bader charge is not an oxidation state: in a salt it's usually smaller, and in an alloy it also counts how the atoms share the space.", "Our own script averages the atoms' charges, and gives any maximum of the density on a bond between two like atoms of a non-metal or metalloid to those atoms.", "Electrons between the atoms, as in an electride, count as an atom's unless the density has a maximum there.", "The remaining notes are on the crystal's structure and ground state.", "r²SCAN puts the magnetic metals Cr, Fe and Co too low in energy beside many of their compounds, so one that has been made can seem unstable, most of all where that element is among its competing phases.", "r²SCAN can give a metal moments that are too large, or that the real one lacks, and can choose the wrong order."], "caution": "The crystal's structure or ground state is in some doubt; see the notes after the results.", "structure": {"cell": {"a": 2.952, "c": 10.587}, "sites": [["Ti", "2g", 0, 0, 0.357], ["Ti", "2h", 0.5, 0.5, 0.1744], ["Mn", "1a", 0, 0, 0], ["Co", "1d", 0.5, 0.5, 0.5]], "relaxed_in": "r²SCAN", "starting_structure": "a calculated one from the Alexandria database"}, "values": {"mean_charges_e": {"Ti": 0.65, "Mn": -0.85, "Co": -1.48}, "charges_of_unlike_sites_e": {"Ti1": 0.78, "Ti2": 0.52}, "mean_basin_volumes_Å3": {"Ti": 13.5, "Mn": 19.3, "Co": 17.8}, "electrons_outside_the_atoms_per_formula_unit": 0.27}, "ground_state": {"method": "r²SCAN", "program": "dft", "energy_above_hull_meV_per_atom": 62, "magnetic_order": "ferromagnetic", "kind_of_order_is_decided_in_this_method": false}, "notes_on_the_results": {"notes": ["The density has maxima away from the nuclei, whose 0.27 electrons per formula unit belong to no atom.", "Those maxima are faint: on the way to a nearby nucleus the density falls by at most 0.064%. The charges of a formula unit's atoms add up to the electrons outside the atoms, and so depend on them too.", "A run by PAW on the same build, with a cutoff of 700 eV, has 0.25 electrons per formula unit outside the atoms, and the same charges within 0.02 e.", "The LAPW run was spin-polarised, and its cell of 6 atoms ended with an absolute magnetisation of 6.71 μB, for the first analysis's 6.65.", "The remaining notes are on the crystal's structure and ground state.", "The magnetic order is undecided, since the lowest states are too close to rank with confidence."]}, "run_times": {"this_property": ["r²SCAN single point with Bader charges (6 atoms, 972 k-points, spin-polarised): 81 s on 4 vCPUs (AMD EPYC).", "r²SCAN all-electron LAPW single point with Bader charges (6 atoms, 972 k-points, spin-polarised): 5.5 min on 4 vCPUs (Intel Xeon).", "r²SCAN single point with Bader charges (6 atoms, 972 k-points, spin-polarised, 700 eV cutoff): 47 s on 4 vCPUs (Intel Xeon).", "Together these used 31 vCPU-minutes."]}}